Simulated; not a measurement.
{"formula": "C14H14CuIN2O2", "space_group": "Pc", "property": "effective masses", "method": {"name": "r²SCAN+rVV10 without spin–orbit coupling or phonons, as the bare bands' conductivity masses, averaged over each edge's carriers at 300 K", "program": "The DFT code and BoltzTraP2 26.3.1"}, "notes": ["A carrier's mass is the harmonic mean over directions.", "The distance to the next band is the least at one k-point, among the states within 0.1 eV of the edge.", "A density-of-states mass gives the effective density of states at 300 K, and can lie under the conductivity mass where a band isn't parabolic.", "Spin–orbit coupling on its heavy atoms can change the masses markedly.", "Values are capped at 50 mₑ. A heavier mass is only rough, and the interpolation's noise can make it far too light.", "Coordinates of k are in the reciprocal axes of the conventional cell.", "The remaining notes are on the crystal's structure and ground state.", "r²SCAN binds monovalent Cu in halides too weakly against divalent Cu and the metal, by 0.3 to 0.5 eV for each Cu atom in our tests against measurement. So it makes the real CuCl, CuBr and CuI unstable, and halides with less Cu too stable.", "r²SCAN+rVV10 puts Cu's and Ag's filled d levels too high, so such a compound's gap is typically 0.6 to 1.1 eV too narrow, and can close."], "caution": "Some of these results are doubtful; see the notes after them.", "structure": {"cell": {"a": 12.209, "b": 4.103, "c": 14.932, "beta": 107.27}, "sites": [["N", "2a", -0.0001, 0.0294, -0.0014], ["N", "2a", 0.2717, 0.024, 0.5642], ["H", "2a", 0.0788, 0.2641, 0.6122], ["H", "2a", 0.1921, 0.2718, 0.1384], ["H", "2a", 0.328, 0.1622, 0.292], ["H", "2a", 0.3665, 0.321, 0.504], ["H", "2a", 0.4076, 0.1652, 0.914], ["H", "2a", 0.5148, 0.1323, 0.423], ["H", "2a", 0.5205, 0.4302, 0.6534], ["H", "2a", 0.5543, 0.2542, 0.9763], ["H", "2a", 0.7133, 0.264, 0.2712], ["H", "2a", 0.7554, 0.1187, 0.7366], ["H", "2a", 0.7545, 0.451, 0.9676], ["H", "2a", 0.8612, 0.1791, 0.2832], ["H", "2a", 0.9059, 0.3257, 0.8917], ["H", "2a", 0.9438, 0.1449, 0.7], ["Cu", "2a", 0.1355, 0.0007, 0.4505], ["C", "2a", 0.0068, 0.103, 0.5824], ["C", "2a", 0.2648, 0.1128, 0.1441], ["C", "2a", 0.3428, 0.0522, 0.2307], ["C", "2a", 0.3639, 0.2126, 0.5695], ["C", "2a", 0.4359, 0.1507, 0.7361], ["C", "2a", 0.4479, 0.2772, 0.6527], ["C", "2a", 0.4972, 0.1296, 0.9161], ["C", "2a", 0.5173, 0.2518, 0.8276], ["C", "2a", 0.7555, 0.2725, 0.1428], ["C", "2a", 0.7723, 0.1436, 0.2399], ["C", "2a", 0.8259, 0.294, 0.002], ["C", "2a", 0.8373, 0.1695, 0.0914], ["C", "2a", 0.9087, 0.2215, 0.9591], ["C", "2a", 0.9294, 0.0366, 0.6313], ["O", "2a", 0.5955, 0.4394, 0.8292], ["O", "2a", 0.6788, 0.4652, 0.1063], ["I", "2a", 0.1358, 0.4997, 0.8426]], "relaxed_in": "r²SCAN+rVV10", "starting_structure": "a measured one from the Crystallography Open Database"}, "values": {"electron_mass_mₑ": 8.0, "electron_masses_by_direction_mₑ": {"along b": 4.3, "at 2° from the normal to the ab plane": 12, "at 2° from a": 16}, "electron_density_of_states_mass_mₑ": 4.9, "effective_density_of_conduction_states_at_300_K_per_cm3": 2.7e+20, "conduction_bottom_at": "Γ", "distance_to_the_next_conduction_band_eV": 0.0, "hole_mass_mₑ": 3.5, "hole_masses_by_direction_mₑ": {"along b": 1.3, "along c": 11, "normal to the bc plane": "over 50"}, "hole_density_of_states_mass_mₑ": 4.8, "effective_density_of_valence_states_at_300_K_per_cm3": 2.6e+20, "valence_top_at": "zone-boundary point k = (0.5, 0, 0)", "distance_to_the_next_valence_band_eV": 0.0}, "ground_state": {"method": "r²SCAN+rVV10", "program": "dft", "energy_above_hull_meV_per_atom": 211, "magnetic_order": "none"}, "notes_on_the_results": {"notes": ["The valence band comes within 0.02 eV of its top at Γ too.", "Holes, whose edge lies at the zone-boundary point k = (0.5, 0, 0): 1.32 mₑ along b, 11.0 along c and 1700 normal to the bc plane, with a harmonic mean of 3.54. Their band comes within 0.02 eV of that edge at Γ, where the gap counts as direct. Their density-of-states mass, with all bands and valleys, is 4.80 mₑ. At the edge's own wavevector, the next band lies 0.05 eV lower. Among the states within 0.1 eV of the edge, that vertical distance falls to zero.", "The gap of these bands, 0.92 eV, is well under HSE06's with spin–orbit coupling, 1.60, so their edges may be other states than the real ones, or have other shapes.", "The remaining notes are on the crystal's structure and ground state.", "Its volume ends 6% smaller than in the measured structure from which it began. The calculation leaves out thermal and zero-point expansion."], "on_the_method": {"known_error": "We have no test on bands as narrow as its electrons' and holes', whose masses depend strongly on the functional, and whose real carriers often hop as small polarons."}}, "run_times": {"this_property": ["r²SCAN+rVV10 single point with band energies, 5 runs (68 atoms, 40 k-points): from 39 s (bands at 25 k-points) to 3.0 min (bands at 320 k-points) on 16 vCPUs (AMD EPYC), summing to 9.8 min.", "BoltzTraP2, band interpolation and Boltzmann transport (68 atoms, 10 bands, 260 irreducible k-points): 2 s on 4 vCPUs (AMD EPYC).", "Together these used 2.6 vCPU-hours."]}}